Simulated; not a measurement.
{"formula": "SrNbSi2O7", "space_group": "C2", "property": "magnetic ordering temperature, exchange couplings and magnons", "method": {"name": "r²SCAN fit to collinear orders' energies, with a classical Monte Carlo", "program": "The DFT code and UppASD 6.0.2", "known_error": "On insulators in our tests, it came within a quarter of the measured ordering temperature for 8 of 17, and was mostly too high."}, "notes": ["These values belong to the calculated collinear order, which may well not be the real one, and another order would have others.", "The couplings are from the energies of collinear orders, with the relaxed crystal held. 10 runs were made, in cells of up to 22 atoms. The k-meshes have 72 to 80 points.", "They are fitted to E = −Σ J e·e over pairs of unit vectors, so a positive J favours parallel spins. There are 5 couplings, out to 7.8 Å, which take in those of longer bonds. The fit has no separate term for one bond within that reach, at 7.57 Å, so its coupling is either missing or taken in by others. They have as many terms as there are energies, so nothing tests the fit.", "The Curie–Weiss temperature is much rougher than an ordering temperature, and can have the wrong sign where couplings compete.", "A coupling's neighbours are the number of such pairs that an atom of its first site has, on average.", "With the same couplings, quantum spins S would have mean-field and Curie–Weiss temperatures (S + 1)/S times as large as these classical ones.", "The remaining notes are on the crystal's structure and ground state.", "r²SCAN can choose the wrong magnetic order, or give one to a crystal that really has none."], "caution": "The crystal's structure or ground state is in some doubt; see the notes after the results.", "values": {"curie_temperature_K": 8.7, "mean_field_temperature_K": 12, "curie_weiss_temperature_K": 12, "model_keeps_the_order": true, "magnon_bandwidth_meV": 12, "spin_wave_stiffness_meV_Å2": 28, "exchange_stiffness_pJ_per_m": 0.08, "mean_spins_with_what_they_induce_μB": {"Nb": 1.0}, "chief_couplings": [{"pair": "Nb–Nb", "distance_Å": 4.67, "neighbours": 2, "J_meV": 0.67}, {"pair": "Nb–Nb", "distance_Å": 5.54, "neighbours": 4, "J_meV": 0.41}, {"pair": "Nb–Nb", "distance_Å": 6.9, "neighbours": 4, "J_meV": 0.05}, {"pair": "Nb–Nb", "distance_Å": 6.96, "neighbours": 2, "J_meV": 0.01}, {"pair": "Nb–Nb", "distance_Å": 7.78, "neighbours": 2, "J_meV": -0.03}]}, "structure": {"cell": {"a": 6.96, "b": 8.612, "c": 4.672, "beta": 98.6}, "sites": [["Sr", "2a", 0, 0, 0], ["Nb", "2a", 0, 0.6016, 0], ["Si", "4c", 0.2109, 0.2758, 0.4279], ["O", "2b", 0, 0.2056, 0.5], ["O", "4c", 0.1387, 0.7821, 0.2772], ["O", "4c", 0.1763, 0.4358, 0.2456], ["O", "4c", 0.2134, 0.6403, 0.7779]], "relaxed_in": "r²SCAN", "starting_structure": "a calculated one from the Alexandria database"}, "ground_state": {"method": "r²SCAN", "program": "dft", "energy_above_hull_meV_per_atom": 65, "magnetic_order": "ferromagnetic", "kind_of_order_is_decided_in_this_method": false}, "notes_on_the_results": {"notes": ["All of one atom's couplings add up to: Nb +3.13 meV.", "In the model this order is stable against every small turn, so no spiral, canting or other order lies lower.", "The magnons are from linear spin-wave theory without anisotropy. Their stiffness is the geometric mean of three principal values that run from 20 to 34 meV Å².", "The remaining notes are on the crystal's structure and ground state.", "The magnetic order is undecided, since the lowest states are too close to rank with confidence.", "The gap depends on the order: in r²SCAN and on the same k-points, another state, with opposed spins and no net moment, has a gap that is 0.08 eV wider.", "Without a U, the gap in r²SCAN of a compound with moments on an open d shell can be several times too narrow."]}, "run_times": {"this_property": ["r²SCAN single point, 10 runs (22 atoms, spin-polarised): from 9 s (75 k-points) to 20 s (80 k-points) on 16 vCPUs (AMD EPYC), summing to 2.5 min.", "UppASD, classical Heisenberg Monte Carlo temperature scan with the model's ground state and spin waves (1 spin and 7 couplings per cell, supercells of some thousands of spins): 22 s on 16 vCPUs (AMD EPYC).", "Together these used 46 vCPU-minutes."]}}